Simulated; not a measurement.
{"formula": "CaYMg2Au4", "space_group": "P4/mmm", "property": "Bader charges", "method": {"name": "r²SCAN, with Bader's analysis of the density", "program": "our DFT code", "known_error": "In our tests on over 100 crystals, our DFT code's and VASP's mean charges of an element differed by 0.01 e in the median, and by about 0.3 e at most, in perchlorates, where our DFT code's match a calculation with all the electrons."}, "notes": ["A Bader charge is not an oxidation state: in a salt it's usually smaller, and in an alloy it also counts how the atoms share the space.", "Our own script averages the atoms' charges, and gives any maximum of the density on a bond between two like atoms of a non-metal or metalloid to those atoms.", "Electrons between the atoms, as in an electride, count as an atom's unless the density has a maximum there.", "The values leave out spin–orbit coupling."], "structure": {"cell": {"a": 4.872, "c": 6.959}, "sites": [["Ca", "1a", 0, 0, 0], ["Y", "1d", 0.5, 0.5, 0.5], ["Mg", "1b", 0, 0, 0.5], ["Mg", "1c", 0.5, 0.5, 0], ["Au", "4i", 0, 0.5, 0.2555]], "relaxed_in": "r²SCAN", "starting_structure": "a calculated one from the Open Quantum Materials Database"}, "values": {"mean_charges_e": {"Ca": 1.4, "Y": 1.78, "Mg": 1.54, "Au": -1.57}, "mean_basin_volumes_Å3": {"Ca": 12.6, "Y": 14.4, "Mg": 6.8, "Au": 31.1}}, "ground_state": {"method": "r²SCAN", "program": "our DFT code", "energy_above_hull_meV_per_atom": 34, "magnetic_order": "none"}, "run_times": {"this_property": ["Our DFT code, r²SCAN single point with Bader charges (8 atoms, 490 k-points): 16 s on 4 vCPUs (AMD EPYC)."]}}